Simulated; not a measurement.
{"material": "Cu(001) on Mg₂SiO₄(100) (olivine structure)", "family": "metal films on oxides and halides", "design": {"metal": "Cu(001)", "substrate": "Mg2SiO4(100)"}, "interface": "Cu(001) on Mg₂SiO₄(100) (olivine structure)", "metal_structure": "fcc", "model": "A clean film on a clean face, at 0 K. It is strained to a common cell with at least six of its atoms to a layer, and never to a smaller one or a multiple of that, even where the two lattices match, so it usually meets the face at many different sites. The work of adhesion is the work to part them, or twice the metal's surface energy if that is less. The contact angle follows from it by the Young–Dupré equation.", "method": "r²SCAN+rVV10 with PAW at 450 eV, in the DFT code. The learned potential PET-MAD searched for the face's reconstruction and the film's placing, and DFT relaxed the lowest that it found, with the ceramic's lower half held and the film's outer layers rigid. There is no dipole correction. Each material's crystal and surface energy, and an insulator's band edges, were calculated once beforehand, and aren't among this design's timed runs.", "check_against_measurements": {"summary": "The work of adhesion was compared with published wetting, mostly read at second hand (Harding 1970, Ogino 1973, Li 1992, Gladkikh 2015, and others). Nearly all is of liquid drops, whose works were divided by 0.78, the median ratio of the liquids' measured tensions to the calculated surface energies. On 46 pairs, changes were 0.73 J/m² off, against 0.84 for predicting none, but changes of substrate alone were no better than predicting none, and Fe, Co and Ni on silica came out about 1 J/m² too low. So the least change is supported only for a change of metal. A single contact angle, fitted to all pairs, does better, at 0.60. Pairs that reacted in the laboratory were left out, though some are allowed here, such as Ti on MgO. The angle was not scored, and the height and the barrier are unchecked. Three pairs that were found later, on Y₂O₃ and BaTiO₃, were missed by 0.4 to 0.6 J/m², and leave those figures nearly as they are. Only 16 of the listed crystals were compared, so the rest are unchecked, as are films of Sb, Bi and compounds.", "properties": {"work of adhesion": {"bar": "missed, with an error in a change of 0.73 J/m² where at most 0.45 was allowed, and 73% of signs right where 80% were needed", "least_change_taken_as_resolved": "0.8 J/m²"}}, "failed": {"a work of adhesion's change between two substrates": "an error in a change of 0.68 J/m², against a bar of 0.45 and 0.60 for predicting no change"}}, "work_of_adhesion_J_per_m2": 0.95, "work_to_part_J_per_m2": 0.95, "work_to_part_before_sides_relax_J_per_m2": 1.11, "work_to_part_by_PET_MAD_J_per_m2": 0.67, "given_back_as_sides_relax_J_per_m2": {"film": 0.09, "ceramic": 0.07}, "contact_angle_degrees": 122, "metal_surface_energy_J_per_m2": 2.02, "ceramic_surface_energy_mean_of_both_faces_J_per_m2": 1.37, "first_layer_above_highest_ceramic_atom_angstrom": 2.1, "first_layer_to_nearest_ceramic_atom": {"Cu–Mg": {"least_angstrom": 2.49, "mean_angstrom": 3.0, "film_atoms": 14, "film_atoms_near_the_least": 6, "near_means_within_angstrom": 0.35}, "Cu–O": {"least_angstrom": 2.2, "mean_angstrom": 2.83, "film_atoms": 14, "film_atoms_near_the_least": 5, "near_means_within_angstrom": 0.35}, "Cu–Si": {"least_angstrom": 3.26, "mean_angstrom": 3.75, "film_atoms": 14, "film_atoms_near_the_least": 8, "near_means_within_angstrom": 0.35}}, "in_the_top_angstrom_of_a_cell_of_the_bare_face": "1 Mg, 2 O and 1 Si", "area_angstrom2": 84.7, "film_principal_strains": [0.0019, -0.047], "angle_as_laid_between_film_shortest_in_plane_bond_and_face_shortest_repeat_degrees": 32.1, "k_mesh": [4, 3, 1], "electron_barrier_with_HSE06_edges_eV": 3.22, "ceramic_HSE06_gap_on_its_mesh_eV": 6.75, "barrier_range_over_the_middle_atoms_eV": 0.28, "barrier_definition": "The bulk's HSE06 conduction edge, lined up on the electrostatic potential at the slab's middle atoms, less the slab's r²SCAN+rVV10 Fermi level. The range is the span of those atoms' line-ups. That span is between single sites of a thin, relaxed slab, and isn't the mean's error. In 173 test designs the innermost atoms alone moved the mean by at most about 0.25 eV.", "bulk_HSE06_and_r2SCAN_edges_seconds_on_16_CPUs": 66, "crystals": ["Mg₂SiO₄ is indexed in Pnma, with a = 10.146 Å, b = 5.956 Å, c = 4.743 Å, as DFT relaxed it. It started from the Crystallography Open Database's entry 9014297, which PET-MAD relaxed first."], "structure_relaxed_by_PET_MAD": {"cell_angstrom": [[-5.956, 4.743, 0.0], [-5.956, -9.486, 0.0], [0.0, 0.0, 27.541]], "elements": ["Mg", "Mg", "Mg", "O", "O", "O", "O", "O", "O", "Si", "Si", "Si", "O", "O", "O", "O", "O", "O", "Mg", "Mg", "Mg", "Mg", "Mg", "Mg", "O", "O", "O", "O", "O", "O", "Si", "Si", "Si", "O", "O", "O", "O", "O", "O", "Mg", "Mg", "Mg", "Mg", "Mg", "Mg", "O", "O", "O", "O", "O", "O", "Si", "Si", "Si", "O", "O", "O", "O", "O", "O", "Mg", "Mg", "Mg", "Mg", "Mg", "Mg", "O", "O", "O", "O", "O", "O", "Si", "Si", "Si", "O", "O", "O", "O", "O", "O", "Mg", "Mg", "Mg", "Cu", "Cu", "Cu", "Cu", "Cu", "Cu", "Cu", "Cu", "Cu", "Cu", "Cu", "Cu", "Cu", "Cu", "Cu", "Cu", "Cu", "Cu", "Cu", "Cu", "Cu", "Cu", "Cu", "Cu", "Cu", "Cu", "Cu", "Cu", "Cu", "Cu", "Cu", "Cu", "Cu", "Cu", "Cu", "Cu", "Cu", "Cu", "Cu", "Cu", "Cu", "Cu", "Cu", "Cu", "Cu", "Cu", "Cu", "Cu", "Cu", "Cu", "Cu", "Cu", "Cu", "Cu", "Cu", "Cu"], "positions_angstrom": [[-7.447, -2.17, 5.5], [-7.447, -6.914, 5.5], [-1.492, -2.17, 5.5], [-9.093, -1.334, 5.678], [-9.093, -6.077, 5.678], [-3.137, -1.334, 5.678], [-5.801, -6.078, 5.678], [-5.801, 3.409, 5.678], [-5.801, -1.334, 5.678], [-4.469, -6.73, 6.356], [-4.469, 2.757, 6.356], [-4.469, -1.987, 6.356], [-10.424, -3.578, 6.511], [-4.469, 1.166, 6.511], [-4.469, -3.578, 6.511], [-7.447, -3.488, 6.859], [-7.447, -8.232, 6.859], [-7.447, 1.255, 6.859], [-5.908, -4.72, 7.341], [-11.864, -4.72, 7.341], [-5.908, 0.024, 7.341], [-8.986, -4.72, 7.342], [-3.03, 0.024, 7.342], [-3.03, -4.72, 7.342], [-4.469, -6.024, 7.875], [-4.469, 3.463, 7.875], [-4.469, -1.28, 7.875], [-7.446, -1.132, 8.245], [-7.446, -5.875, 8.245], [-1.491, -1.132, 8.245], [-7.446, -2.739, 8.363], [-7.446, -7.482, 8.363], [-7.446, 2.004, 8.363], [-8.743, -3.445, 9.05], [-2.788, 1.299, 9.05], [-2.788, -3.445, 9.05], [-6.149, -3.444, 9.05], [-6.149, -8.188, 9.05], [-6.149, 1.299, 9.05], [-10.422, -2.413, 9.618], [-4.467, 2.33, 9.618], [-4.467, -2.413, 9.618], [-7.443, -0.044, 10.204], [-7.446, -4.781, 10.215], [-1.492, -0.038, 10.211], [-9.125, -1.07, 10.754], [-9.123, -5.815, 10.756], [-3.166, -1.071, 10.757], [-5.772, -5.815, 10.758], [-5.766, 3.675, 10.753], [-5.764, -1.074, 10.751], [-4.47, -5.106, 11.445], [-10.422, -5.102, 11.442], [-4.468, -0.365, 11.444], [-10.422, -3.494, 11.539], [-4.465, 1.245, 11.551], [-4.47, -3.497, 11.534], [-7.45, -3.676, 11.985], [-1.5, 1.073, 11.97], [-7.42, 1.075, 11.945], [-5.98, -2.373, 12.488], [-5.994, -7.098, 12.486], [-5.985, 2.389, 12.472], [-8.901, -2.359, 12.478], [-8.905, -7.103, 12.477], [-2.942, -2.363, 12.475], [-4.469, -5.857, 12.934], [-10.423, -5.846, 12.936], [-4.469, -1.11, 12.937], [-7.435, -1.234, 13.315], [-7.466, -5.979, 13.34], [-1.476, -1.234, 13.325], [-7.448, -4.388, 13.496], [-1.482, 0.356, 13.478], [-7.449, 0.359, 13.452], [-8.788, -3.72, 14.185], [-2.824, 0.979, 14.186], [-2.843, -3.732, 14.092], [-6.094, -3.76, 14.172], [-6.106, -8.444, 14.151], [-6.127, 1.024, 14.173], [-10.431, -4.705, 14.464], [-4.485, 0.044, 14.454], [-4.435, -4.715, 14.465], [-10.481, -1.416, 16.677], [-12.503, -2.785, 16.396], [-8.744, 5.421, 16.474], [-7.451, 3.35, 16.578], [-9.631, 2.021, 16.573], [-11.835, 0.61, 16.55], [-13.944, -0.819, 16.59], [-16.082, -2.083, 16.616], [-10.846, 4.021, 16.799], [-12.93, 2.761, 16.563], [-15.031, 1.362, 16.443], [-11.287, -4.8, 16.81], [-12.216, 5.968, 16.379], [-8.433, -0.075, 16.586], [-8.736, -1.753, 18.389], [-10.863, -3.08, 18.424], [-13.03, -4.429, 18.399], [-5.84, 2.946, 18.417], [-7.923, 1.63, 18.352], [-10.068, 0.29, 18.408], [-12.219, -1.096, 18.37], [-14.295, -2.45, 18.367], [-9.124, 3.694, 18.417], [-11.332, 2.297, 18.425], [-13.449, 0.966, 18.373], [-15.527, -0.382, 18.437], [-10.454, 5.732, 18.418], [-12.611, 4.385, 18.409], [-10.465, -1.406, 20.261], [-12.592, -2.762, 20.261], [-8.763, 5.37, 20.261], [-7.487, 3.337, 20.261], [-9.614, 1.982, 20.261], [-11.741, 0.626, 20.261], [-13.868, -0.729, 20.261], [-15.995, -2.084, 20.261], [-10.89, 4.014, 20.261], [-13.017, 2.659, 20.261], [-15.144, 1.304, 20.261], [-11.315, -4.794, 20.261], [-12.166, 6.047, 20.261], [-8.338, -0.051, 20.261], [-8.763, -1.745, 22.041], [-10.89, -3.1, 22.041], [-13.017, -4.456, 22.041], [-5.785, 2.998, 22.041], [-7.912, 1.643, 22.041], [-10.039, 0.288, 22.041], [-12.166, -1.068, 22.041], [-14.293, -2.423, 22.041], [-9.188, 3.676, 22.041], [-11.315, 2.32, 22.041], [-13.442, 0.965, 22.041], [-15.569, -0.39, 22.041], [-10.465, 5.708, 22.041], [-12.592, 4.353, 22.041]]}, "structure_relaxed_by_DFT": {"cell_angstrom": [[-5.956, 4.743, 0.0], [-5.956, -9.486, 0.0], [0.0, 0.0, 27.541]], "elements": ["Mg", "Mg", "Mg", "O", "O", "O", "O", "O", "O", "Si", "Si", "Si", "O", "O", "O", "O", "O", "O", "Mg", "Mg", "Mg", "Mg", "Mg", "Mg", "O", "O", "O", "O", "O", "O", "Si", "Si", "Si", "O", "O", "O", "O", "O", "O", "Mg", "Mg", "Mg", "Mg", "Mg", "Mg", "O", "O", "O", "O", "O", "O", "Si", "Si", "Si", "O", "O", "O", "O", "O", "O", "Mg", "Mg", "Mg", "Mg", "Mg", "Mg", "O", "O", "O", "O", "O", "O", "Si", "Si", "Si", "O", "O", "O", "O", "O", "O", "Mg", "Mg", "Mg", "Cu", "Cu", "Cu", "Cu", "Cu", "Cu", "Cu", "Cu", "Cu", "Cu", "Cu", "Cu", "Cu", "Cu", "Cu", "Cu", "Cu", "Cu", "Cu", "Cu", "Cu", "Cu", "Cu", "Cu", "Cu", "Cu", "Cu", "Cu", "Cu", "Cu", "Cu", "Cu", "Cu", "Cu", "Cu", "Cu", "Cu", "Cu", "Cu", "Cu", "Cu", "Cu", "Cu", "Cu", "Cu", "Cu", "Cu", "Cu", "Cu", "Cu", "Cu", "Cu", "Cu", "Cu", "Cu", "Cu"], "positions_angstrom": [[-7.447, -2.17, 5.5], [-7.447, -6.914, 5.5], [-1.492, -2.17, 5.5], [-9.093, -1.334, 5.678], [-9.093, -6.077, 5.678], [-3.137, -1.334, 5.678], [-5.801, -6.078, 5.678], [-5.801, 3.409, 5.678], [-5.801, -1.334, 5.678], [-4.469, -6.73, 6.356], [-4.469, 2.757, 6.356], [-4.469, -1.987, 6.356], [-10.424, -3.578, 6.511], [-4.469, 1.166, 6.511], [-4.469, -3.578, 6.511], [-7.447, -3.488, 6.859], [-7.447, -8.232, 6.859], [-7.447, 1.255, 6.859], [-5.908, -4.72, 7.341], [-11.864, -4.72, 7.341], [-5.908, 0.024, 7.341], [-8.986, -4.72, 7.342], [-3.03, 0.024, 7.342], [-3.03, -4.72, 7.342], [-4.469, -6.024, 7.875], [-4.469, 3.463, 7.875], [-4.469, -1.28, 7.875], [-7.446, -1.132, 8.245], [-7.446, -5.875, 8.245], [-1.491, -1.132, 8.245], [-7.446, -2.739, 8.363], [-7.446, -7.482, 8.363], [-7.446, 2.004, 8.363], [-8.743, -3.445, 9.05], [-2.788, 1.299, 9.05], [-2.788, -3.445, 9.05], [-6.149, -3.444, 9.05], [-6.149, -8.188, 9.05], [-6.149, 1.299, 9.05], [-10.422, -2.413, 9.618], [-4.467, 2.33, 9.618], [-4.467, -2.413, 9.618], [-7.442, -0.041, 10.187], [-7.443, -4.779, 10.198], [-1.49, -0.036, 10.192], [-9.119, -1.071, 10.76], [-9.118, -5.815, 10.762], [-3.161, -1.072, 10.761], [-5.773, -5.815, 10.764], [-5.767, 3.675, 10.759], [-5.766, -1.074, 10.757], [-4.467, -5.11, 11.444], [-10.42, -5.105, 11.442], [-4.465, -0.368, 11.442], [-10.421, -3.498, 11.551], [-4.464, 1.241, 11.562], [-4.468, -3.501, 11.546], [-7.444, -3.677, 11.994], [-1.504, 1.074, 11.973], [-7.422, 1.075, 11.948], [-5.982, -2.369, 12.474], [-5.997, -7.096, 12.473], [-5.987, 2.392, 12.459], [-8.897, -2.357, 12.471], [-8.903, -7.099, 12.472], [-2.937, -2.36, 12.463], [-4.468, -5.862, 12.935], [-10.423, -5.852, 12.938], [-4.466, -1.116, 12.936], [-7.43, -1.232, 13.325], [-7.465, -5.979, 13.351], [-1.471, -1.233, 13.335], [-7.446, -4.387, 13.503], [-1.481, 0.358, 13.477], [-7.446, 0.363, 13.452], [-8.785, -3.718, 14.194], [-2.816, 0.978, 14.204], [-2.832, -3.725, 14.11], [-6.102, -3.757, 14.199], [-6.114, -8.432, 14.158], [-6.127, 1.035, 14.177], [-10.434, -4.69, 14.441], [-4.486, 0.054, 14.43], [-4.43, -4.707, 14.445], [-10.466, -1.407, 16.646], [-12.494, -2.784, 16.357], [-8.742, 5.417, 16.447], [-7.476, 3.34, 16.545], [-9.627, 2.011, 16.548], [-11.83, 0.621, 16.512], [-13.908, -0.812, 16.552], [-16.045, -2.062, 16.583], [-10.863, 4.001, 16.755], [-12.964, 2.74, 16.532], [-15.057, 1.334, 16.443], [-11.319, -4.82, 16.765], [-12.178, 6.0, 16.368], [-8.402, -0.055, 16.55], [-8.738, -1.751, 18.352], [-10.87, -3.088, 18.371], [-13.037, -4.436, 18.362], [-5.837, 2.946, 18.377], [-7.92, 1.633, 18.324], [-10.064, 0.293, 18.358], [-12.207, -1.091, 18.335], [-14.283, -2.445, 18.326], [-9.141, 3.689, 18.375], [-11.34, 2.298, 18.387], [-13.447, 0.964, 18.337], [-15.534, -0.384, 18.382], [-10.45, 5.73, 18.357], [-12.612, 4.382, 18.366], [-10.467, -1.408, 20.211], [-12.594, -2.763, 20.211], [-8.765, 5.368, 20.211], [-7.489, 3.335, 20.211], [-9.616, 1.98, 20.211], [-11.743, 0.625, 20.211], [-13.87, -0.73, 20.211], [-15.997, -2.086, 20.211], [-10.892, 4.013, 20.211], [-13.02, 2.658, 20.211], [-15.146, 1.302, 20.211], [-11.318, -4.796, 20.211], [-12.169, 6.046, 20.211], [-8.34, -0.053, 20.211], [-8.765, -1.747, 21.992], [-10.892, -3.102, 21.992], [-13.019, -4.457, 21.992], [-5.788, 2.996, 21.992], [-7.914, 1.641, 21.992], [-10.042, 0.286, 21.992], [-12.169, -1.069, 21.992], [-14.296, -2.424, 21.992], [-9.191, 3.674, 21.992], [-11.318, 2.319, 21.992], [-13.445, 0.964, 21.992], [-15.572, -0.392, 21.992], [-10.467, 5.707, 21.992], [-12.594, 4.352, 21.992]]}, "run_times": ["search of a film's placings with PET-MAD (140 atoms): 85 s on 16 vCPUs (Intel Xeon).", "r²SCAN+rVV10 relaxation of a slab, 5 runs (56 to 140 atoms): 65 to 436 s each on 16 vCPUs (AMD EPYC).", "r²SCAN+rVV10 levels of a slab (140 atoms): 312 s on 16 vCPUs (Intel Xeon)."]}